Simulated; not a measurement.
{"formula": "AgGaAl2", "space_group": "C2/c", "property": "Bader charges", "method": {"name": "r²SCAN, with Bader's analysis of the density", "program": "our DFT code", "known_error": "In our tests on over 100 crystals, our DFT code's and VASP's mean charges of an element differed by 0.01 e in the median, and by about 0.3 e at most, in perchlorates, where our DFT code's match a calculation with all the electrons."}, "notes": ["A Bader charge is not an oxidation state: in a salt it's usually smaller, and in an alloy it also counts how the atoms share the space.", "Our own script averages the atoms' charges, and gives any maximum of the density on a bond between two like atoms of a non-metal or metalloid to those atoms.", "Electrons between the atoms, as in an electride, count as an atom's unless the density has a maximum there."], "caution": "The crystal's structure or ground state is in some doubt; see the notes after the results.", "values": {"mean_charges_e": {"Ag": -0.87, "Ga": -0.56, "Al": 0.71}, "mean_basin_volumes_Å3": {"Ag": 20.7, "Ga": 19.2, "Al": 13.2}}, "structure": {"cell": {"a": 9.401, "b": 5.868, "c": 5.143, "beta": 110.56}, "sites": [["Ag", "4e", 0, 0.1326, 0.25], ["Ga", "4e", 0, 0.6298, 0.25], ["Al", "8f", 0.2485, 0.1199, 0.7409]], "relaxed_in": "r²SCAN", "starting_structure": "a calculated one from the Alexandria database"}, "ground_state": {"method": "r²SCAN", "program": "our DFT code", "energy_above_hull_meV_per_atom": 73, "magnetic_order": "none"}, "notes_on_the_results": {"notes": ["The remaining notes are on the crystal's structure and ground state.", "Another structure of this formula, one from Alexandria in space group R-3m, lies 28 meV per atom below the crystal."]}, "run_times": {"this_property": ["Our DFT code, r²SCAN single point with Bader charges (8 atoms, 720 k-points): 12 s on 16 vCPUs (Intel Xeon)."]}}